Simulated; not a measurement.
{"formula": "Y7Pd2Pt2", "space_group": "Imm2", "property": "altermagnetism and spin splitting", "method": {"name": "r²SCAN", "program": "dft", "known_error": "Its classing of a given order agreed with a second analysis for all 137 antiferromagnets in our tests, so it is as sure as the calculated order and structure."}, "notes": ["The values leave out spin–orbit coupling."], "caution": "The crystal's structure or ground state is in some doubt; see the notes after the results.", "values": {"is_altermagnet": false, "largest_spin_moment_within_a_sphere_μB": 0.15}, "structure": {"cell": {"a": 3.814, "b": 15.47, "c": 9.553}, "sites": [["Y", "2a", 0, 0, 0], ["Y", "4d", 0, 0.1149, 0.3807], ["Y", "4d", 0, 0.3056, 0.5884], ["Y", "4d", 0, 0.3772, 0.2307], ["Pd", "2a", 0, 0, 0.6247], ["Pd", "2b", 0, 0.5, 0.7219], ["Pt", "4d", 0, 0.2402, 0.8801]], "relaxed_in": "r²SCAN", "starting_structure": "a calculated one from the Alexandria database"}, "ground_state": {"method": "r²SCAN", "program": "dft", "energy_above_hull_meV_per_atom": 49, "magnetic_order": "antiferromagnetic", "kind_of_order_is_decided_in_this_method": false}, "notes_on_the_results": {"notes": ["In the calculated order, spins are parallel out to 5.38 Å, and opposed in all of the Y1–Y4 pairs at 6.24 Å and in all of the Y4–Y4 pairs at 6.48 Å. An element's sites are numbered as they come in the structure. The real crystal's pattern can be another.", "It isn't an altermagnet, since a translation takes one spin's atoms to the other's, which makes the two spins' bands the same at every k-point. None of the orders that were searched is one.", "The remaining notes are on the crystal's structure and ground state.", "The magnetic order is undecided, since the lowest states are too close to rank with confidence. DFT often gives a metal weak moments that the real one lacks, so this one's may not be real."]}}